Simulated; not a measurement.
{"formula": "Cr2AlC", "space_group": "P6_3/mmc", "property": "dilute substitutional solute", "of": {"solute": "Rh"}, "method": {"name": "r²SCAN supercell, relaxed in a fixed cell and corrected for its strain", "program": "dft", "known_error": "In pure non-magnetic metals, plain r²SCAN missed 22 measured heats of solution by 0.13 eV on average and up to 0.5, 32 changes of volume by 0.6 Å³ and up to 3.8, with transition metals' the worst, and 18 bindings with a vacancy by 0.07 eV and up to 0.2, and all three heats at saturation were 0.3 to 0.7 eV too high; no compound was checked; no magnet was checked in this functional."}, "notes": ["One atom of Rh took the place of one of Al or Cr or C in an antiferromagnetic supercell of 96 atoms that repeats every 9.9 Å, and the atoms were relaxed in the fixed cell. Each of three unlike sites was calculated.", "No site between the atoms was calculated. Each relaxation kept its starting symmetry, so a lower form with less would have been missed. Zero-point motion and the entropy of vibrations are left out.", "The remaining notes are on the crystal's structure and ground state.", "r²SCAN can give a metal moments that are too large, or that the real one lacks, and can choose the wrong order."], "caution": "The crystal's structure or ground state is in some doubt; see the notes after the results.", "values": {"replaces": "Al", "heat_of_solution_from_its_element_eV": -0.2, "chemical_potential_of_the_replaced_atom_for_that_heat_from_its_element_eV": -0.51, "heat_of_solution_at_saturation_eV": 1.62, "change_of_volume_Å3_per_solute_atom": 1.0, "solute_moment_μB": 0.2}, "structure": {"cell": {"a": 2.852, "c": 12.795}, "sites": [["Cr", "4f", "1/3", "2/3", 0.5857], ["Al", "2c", "1/3", "2/3", 0.25], ["C", "2a", 0, 0, 0]], "relaxed_in": "r²SCAN", "starting_structure": "a calculated one from the Materials Project"}, "ground_state": {"method": "r²SCAN", "program": "dft", "energy_above_hull_meV_per_atom": 0, "magnetic_order": "antiferromagnetic"}, "notes_on_the_results": {"notes": ["Its heat of solution on Al is −0.20 eV, counted from fcc Rh (space group Fm-3m), so dissolving it gives off heat. That is for the growth of the host that favours the solute most, with a chemical potential, counted from the element at 0 K, of −0.51 eV for Al, in equilibrium with elemental Cr and solid Cr₃C₂ from the Materials Project. It would be 0.25 eV on Cr and 6.44 eV on C, in the growth that favours each. So those differences aren't site preferences. In a growth in which the host is poorest in Al, the Rh prefers the site of Al to that of Cr by 0.51 eV. In a growth in which the host is poorest in Cr, the Rh prefers the site of Al to that of Cr by 0.33 eV. In a growth in which the host is poorest in C, the Rh prefers the site of Al to that of Cr by 0.46 eV. At saturation the heat on Al is 1.62 eV, with chemical potentials, counted from the elements at 0 K, of −1.82 eV for Rh and −0.51 eV for Al, in equilibrium with elemental Cr, solid Cr₃C₂ from the Materials Project and solid RhAl from the Materials Project. The higher that is, the less dissolves.", "Relaxing moves the nearest atoms: 6 Cr by 0.04 Å outwards on average; 6 Al by 0.11 Å inwards on average. By the cell's stress and the host's bulk modulus, each atom of Rh would swell the crystal by 1.0 Å³, or 9% of a mean atom's volume. The Rh has a moment of 0.18 μB. A real solute's may fluctuate or be screened, which this calculation can't show, and its size and heat depend on it. The cell has a net moment of 1.00 μB, along the solute's.", "The remaining notes are on the crystal's structure and ground state.", "In its magnetic order, a distortion strains the crystal by up to 0.2% and shifts atoms by up to 0.04 Å, which is averaged out in the structure that is given."]}, "run_times": {"this_property": ["Choice of a supercell: 2 s on 16 vCPUs (Intel Xeon).", "r²SCAN single point, 11 runs (spin-polarised): from 21 s (16 atoms, 864 k-points) to 13 min (96 atoms, 144 k-points) on 16 vCPUs (AMD EPYC), summing to 31 min.", "r²SCAN single point (96 atoms, 144 k-points, spin-polarised): 6.0 min on 32 vCPUs (AMD EPYC).", "r²SCAN relaxation in a fixed cell, 6 runs (96 atoms, 16 k-points, spin-polarised): from 2.0 min (5 steps) to 4.1 min (6 steps) on 16 vCPUs (AMD EPYC), summing to 18 min.", "Together these used 16 vCPU-hours.", "Its runs, timed or not, include those on the perfect crystal, but not any shared ones behind its elements' energies and its competing phases."]}}